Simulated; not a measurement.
{"step": "CH3OH* → CH3O* + H*", "covered_by": "acac*, 4 in the cell, or 2.3 a nm²", "abbreviations": {"acac": "acetylacetonate, C5H7O2"}, "face": "Mo(110)", "about": "Part of a network of reactions for the thermal atomic layer deposition of Mo on itself. The slab was cut from the crystal at rev-vdW-DF2's lattice (a = 3.149 Å), and is 6.7 Å thick, with its lowest 50% of atoms held. In rev-vdW-DF2's tests of this slab with Cl, CO and an adatom, a finer k-mesh than the energies' moved an energy of adsorption by up to 0.03 eV (1.5%), a wider cell (where the site was the same) by 0.02 eV (0.8%), and more held layers by 0.02 eV (0.9%), where the percentages are of those energies' mean size. ", "method": "Plane-wave PAW DFT in our DFT code. rev-vdW-DF2 made the structures and vibrations, from starts that learned potentials proposed, and r²SCAN+rVV10, optB88-vdW and RPBE are single points on those structures. optB88-vdW is close kin to rev-vdW-DF2, so their agreement shows little. RPBE has no dispersion, so it binds large fragments too weakly, to the slab and to each other. A star marks what is adsorbed. Energies are electronic, with no zero-point energy unless they say so. PET-MAD ran with D3 dispersion. The slab is Mo100, with its lowest 50 atoms held, in a cell of 1.75 nm² by 25 Å, with a dipole correction. Its k-mesh is 2×2 shifted for structures and 3×3 for energies, which are extrapolated from a Gaussian smearing of 0.2 eV. Each energy had a search for lower electronic states. rev-vdW-DF2's also tested for a magnet, and the other methods have spin only where it found one. In a bond or a structure the slab's atoms are marked (s) and the layer's (l), and z is from the slab's highest atom under the layer alone. Atoms count as bonded within 1.22 times the sum of their covalent radii plus 0.1 Å, and hollows of different stacking aren't told apart. Wavenumbers are with the slab held still, so by the reduced mass the stretch of a bond to one of its atoms is too low, by up to about half where that atom is much the lighter. The layer is held still too, so the stretch of a heavy atom's bond to one of its light atoms can be several times too low. The layer's copies are spectators, and whatever the equation names is added to them. Every structure has that same count, which stay whole on the slab but are arranged anew, and its energy is taken against the layer alone, as its own search arranged it, which needn't be the lowest way. What is added can squeeze the spectators into the rest of a small cell, which can cost more than on a wide face at this coverage. Only a metal atom that is added, bare or in a complex, may bond to spectators, and not if one of its ligands is their like. Any other bond to one counts as another species, and so as another step. Whether such a layer would form, or last at a process's temperature, isn't tested here. Each reactant and product is at its lowest found, in a cell of its own with the whole layer.", "the_layer_alone_in_rev-vdW-DF2": {"copies_by_their_bonds": {"C to 1 Mo (×2); C to 2 Mo; O to 2 Mo (×2)": 3, "C to 2 Mo (×3); O to 2 Mo; O to 3 Mo": 1}}, "search": "The learned potential PET-MAD began 18 scans and 40 guesses with the bonds half made, tried tops in 64 further arrangements of the spectators, and refined the lowest. DFT tried 3 of its lowest paths, and a lower one may exist. Moves between sites, of the spectators too, are taken to be faster than the step.", "known_errors": ["Against 15 barriers of small molecules on Ru, Rh, Ir and NiAl, derived from measurements (three are those of functionals that match molecular beams, one of them RPBE), the mean absolute error was 0.41 eV (46% of the mean size) in rev-vdW-DF2, 0.50 (55%) in r²SCAN+rVV10, 0.35 (39%) in optB88-vdW and 0.16 (18%) in RPBE. On average rev-vdW-DF2 put the 7 from the gas 0.56 eV (77%) too low, the 5 splittings on the surface 0.29 eV (31%) too low and the 3 recombinations 0.28 eV (22%) too high. In rev-vdW-DF2, 29 differences between them of over 0.2 eV (0.87 on average) were 58% off, and 86% had the right sign. So rev-vdW-DF2 missed our pass mark (0.2 eV and 25%, with differences under 50% off and 85% right in sign). RPBE met it. Trends between faces are barely tested. No measured case had a halogen, a precursor or a large ligand, or was on Mo or a silicide.", "That check is of clean faces. Among spectators only two values were checked, water's binding among O on Ru and CO's barrier to burning among O on Rh (with 0.44 of a layer, against the measured 0.5), and the mean absolute error was 0.18 eV (20% of the mean size) in rev-vdW-DF2, 0.33 (37%) in r²SCAN+rVV10, 0.18 (21%) in optB88-vdW and 0.27 (30%) in RPBE. These are too few for a pass.", "A lower arrangement may exist. A fragment that is no step's reactant has seldom had such a start.", "Of 161 random states and tops on covered faces, a search twice as long from another seed found one lower by over 0.1 eV for 29 (18%), by 1.12 eV at most, and only a higher one for 25. It found one for 1 of the 2 that had none.", "In 14 random cases with no spin in the narrower cells, VASP's r²SCAN+rVV10 gave the saddles' heights over their two ends within 0.008 eV of this program's on average (1.0% of their mean size), and 0.04 eV at worst."], "outcome": "The top is a saddle that was converged on DFT's forces, with a negative curvature along its mode. DFT relaxations from its two sides gave the structures before and after it. Those could stop at 0.05 eV/Å, so either may be a shelf and no true minimum.", "top_above_the_reactants_eV": {"covered": {"rev-vdW-DF2": 0.55, "r²SCAN+rVV10": 0.59, "optB88-vdW": 0.62, "RPBE": 0.53, "range": "0.09 eV, 16% of their mean size (0.07 eV without RPBE)"}, "clean": {"rev-vdW-DF2": 0.25, "r²SCAN+rVV10": 0.25, "optB88-vdW": 0.28, "RPBE": 0.41}}, "top_above_the_free_molecule_eV": {"covered": {"rev-vdW-DF2": -0.3, "r²SCAN+rVV10": -0.5, "optB88-vdW": -0.19, "RPBE": 0.62, "range": "1.12 eV, 278% of their mean size (0.31 eV without RPBE)", "signs": "differ, but only by RPBE's"}, "clean": {"rev-vdW-DF2": -0.6, "r²SCAN+rVV10": -0.72, "optB88-vdW": -0.59, "RPBE": 0.13}}, "top_above_the_products_eV": {"covered": {"rev-vdW-DF2": 1.86, "r²SCAN+rVV10": 2.14, "optB88-vdW": 1.79, "RPBE": 1.57, "range": "0.57 eV, 31% of their mean size (0.35 eV without RPBE)"}, "clean": {"rev-vdW-DF2": 1.82, "r²SCAN+rVV10": 1.94, "optB88-vdW": 1.86, "RPBE": 1.7}}, "reaction_energy_eV": {"covered": {"rev-vdW-DF2": -1.31, "r²SCAN+rVV10": -1.54, "optB88-vdW": -1.17, "RPBE": -1.03, "range": "0.51 eV, 40% of their mean size (0.37 eV without RPBE)", "signs": "agree"}, "clean": {"rev-vdW-DF2": -1.57, "r²SCAN+rVV10": -1.69, "optB88-vdW": -1.58, "RPBE": -1.29}}, "rise_of_the_top_from_the_clean_face_eV": {"rev-vdW-DF2": 0.29, "r²SCAN+rVV10": 0.21, "optB88-vdW": 0.4, "RPBE": 0.48, "range": "0.27 eV, 78% of their mean size (0.19 eV without RPBE)", "signs": "agree"}, "rates": {"about": "By transition-state theory, at kT/h over the highest in free energy of the top and the two sides, with no tunnelling, diffusion or count of equivalent paths. Where two fragments meet, a constant is per site, and is to be multiplied by both coverages. The adsorbate's atoms vibrate harmonically on a rigid slab, with imaginary modes and those under 50 cm⁻¹ raised to that, which understates the entropy of what is loosely bound. They leave out the layer's own vibrations and the entropy of its arrangements.", "°C": [200, 300, 400], "forward": {"rev-vdW-DF2_zero_point_change_to_the_top_eV": -0.19, "rev-vdW-DF2_prefactor_over_the_top_at_300_°C_per_s": "8.6e+12", "log10_rate_constant_per_s": {"rev-vdW-DF2": [9.0, 9.8, 10.3], "r²SCAN+rVV10": [8.6, 9.4, 10.0], "optB88-vdW": [8.3, 9.2, 9.8], "RPBE": [9.2, 9.9, 10.5], "range": [0.9, 0.7, 0.7], "range_without_RPBE": [0.7, 0.6, 0.5]}}, "backward": {"rev-vdW-DF2_zero_point_change_to_the_top_eV": -0.06, "rev-vdW-DF2_prefactor_over_the_top_at_300_°C_per_s": "2.6e+13", "log10_rate_constant_per_s": {"rev-vdW-DF2": [-5.9, -2.4, 0.0], "r²SCAN+rVV10": [-8.8, -4.8, -2.1], "optB88-vdW": [-5.1, -1.8, 0.5], "RPBE": [-2.7, 0.2, 2.2], "range": [6.1, 5.0, 4.3], "range_without_RPBE": [3.7, 3.0, 2.6]}}, "from_the_gas": {"about": "Of an ideal gas that is trapped at every collision, and then either leaves or takes this step, on 15 sites a nm². It assumes a free way to where the path begins, which may be a ready hole in the layer, so the real chance may be orders of magnitude lower.", "collisions_per_site_and_s_at_10_Pa": [14000.0, 13000.0, 12000.0], "log10_chance_per_collision_if_the_way_in_is_free": {"rev-vdW-DF2": [-0.1, -0.4, -0.7], "r²SCAN+rVV10": [0.0, 0.0, -0.1], "optB88-vdW": [-0.8, -1.2, -1.4], "RPBE": [-9.3, -8.3, -7.5], "range": [9.3, 8.3, 7.4], "range_without_RPBE": [0.8, 1.2, 1.3]}}}, "in_rev-vdW-DF2": {"apart": {"CH3OH*": "O to 1 Mo", "CH3O*": "O to 3 Mo", "H*": "H to 3 Mo"}, "along_the_path": {"before": {"eV_against_the_top_on_the_structures_mesh": -0.19, "parting_O5–H6_Å": 0.98, "bonded": "O to 1 Mo"}, "top": {"eV_against_the_top_on_the_structures_mesh": 0.0, "parting_O5–H6_Å": 1.18, "bonded": "O to 2 Mo; H to 1 Mo"}, "after": {"eV_against_the_top_on_the_structures_mesh": -1.62, "parting_O5–H6_Å": 2.62, "bonded": "O to 3 Mo; H to 3 Mo"}}, "at_the_top": {"bonds_to_the_slab_Å": {"O5–Mo(s)": [2.32, 2.34], "H6–Mo(s)": [2.12]}, "own_bonds_Å": {"C1–H2": 1.1, "C1–H3": 1.1, "C1–H4": 1.1, "C1–O5": 1.45, "O5–H6": 1.18}, "bader_charge_e": -0.32, "bader_charges_e": {"C1": 0.42, "H2": 0.04, "H3": 0.05, "H4": 0.01, "O5": -1.09, "H6": 0.26}, "work_function_eV": {"the_layer_alone": 3.74, "with_it": 3.49}, "wavenumbers_cm-1": "1011i 90 131 153 190 270 293 769 920 1117 1118 1355 1410 1426 1437 2922 3000 3019", "to_the_nearest_spectators_Å": ["H6–C(l) 2.57", "H3–O(l) 2.63", "H4–H(l) 2.66"], "structure_Å": "C1 0.00 0.00 2.95; H2 1.09 0.05 3.12; H3 -0.39 1.02 2.80; H4 -0.51 -0.48 3.80; O5 -0.27 -0.77 1.75; H6 0.46 -1.66 1.48; Mo(s) -1.66 -0.38 -0.07; Mo(s) 1.05 -0.46 -0.16; C(l) 1.97 -3.63 2.12; O(l) -1.11 3.08 1.34; H(l) -2.99 -1.27 3.27"}}, "notes": ["Some of the clean face's values are from a cell of another width."], "doubts": ["The barrier to getting through the layer from the gas has no estimate here, and may be what limits this step."], "run_times": ["a search for a fragment's layers with the learned potential PET-MAD (212 atoms): 4,289 s on 16 vCPUs (AMD EPYC).", "anneals by molecular dynamics, and relaxations with a learned potential, and not DFT (156 atoms): 136 s on one shared H100.", "relaxations with a learned potential, and not DFT (156 atoms): 3 s on one shared H100.", "rev-vdW-DF2 relaxation of a slab in our DFT code, 4 runs (156 atoms): 498 to 811 s each on 16 vCPUs (AMD EPYC).", "a run of our DFT code that needed more memory, 3 runs (156 to 162 atoms): 267 to 345 s each on 16 vCPUs (AMD EPYC).", "rev-vdW-DF2 single point on a slab in our DFT code, with a search for lower electronic states, 3 runs (156 to 162 atoms): 382 to 485 s each on 32 vCPUs (AMD EPYC, Intel Xeon).", "a search for a fragment's poses with the learned potential PET-MAD (106 atoms): 229 s on 16 vCPUs (AMD EPYC).", "a search for a step's saddles with the learned potential PET-MAD, 2 runs (106 to 162 atoms): 1,126 to 3,318 s each on 16 vCPUs (AMD EPYC).", "a search for a fragment's poses among spectators with the learned potential PET-MAD (162 atoms): 918 s on 16 vCPUs (AMD EPYC).", "rev-vdW-DF2 search for a saddle and its ends in our DFT code, with the learned potential PET-MAD choosing the steps (162 atoms): 2,736 s on 16 vCPUs (AMD EPYC).", "r²SCAN+rVV10 single point on a slab in our DFT code, with a search for lower electronic states, 2 runs (156 to 162 atoms): 285 to 420 s each on 16 vCPUs (AMD EPYC).", "optB88-vdW single point on a slab in our DFT code, with a search for lower electronic states, 2 runs (156 to 162 atoms): 179 to 205 s each on 16 vCPUs (AMD EPYC, Intel Xeon).", "RPBE single point on a slab in our DFT code, with a search for lower electronic states, 2 runs (156 to 162 atoms): 149 to 201 s each on 16 vCPUs (AMD EPYC, Intel Xeon).", "rev-vdW-DF2 single point on a slab in our DFT code, with a search for lower electronic states (156 atoms): 78 s on 16 vCPUs (AMD EPYC).", "rev-vdW-DF2 force constants of an adsorbate by finite differences in our DFT code (162 atoms): 1,093 s on 16 vCPUs (AMD EPYC)."]}